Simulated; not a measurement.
{"formula": "P2Se5", "space_group": "P2_1/c", "property": "relaxed structure and ground state", "method": {"name": "PBEsol", "program": "VASP 6.6.1", "in_general": "The crystal is relaxed with density functional theory in VASP, a plane-wave PAW code, using PBEsol, a GGA functional, with spin. DFT starts from a learned potential's guess (PET-MAD or PET-OMat) where that lies near the starting structure, and from the starting structure too where the guess goes far. A few collinear magnetic orders are tried wherever a moment survives, and the relaxation keeps the starting symmetry unless such an order lowers it. All this is at 0 K, for perfectly ordered crystals, without zero-point energy, spin–orbit coupling, a Hubbard U or long-range dispersion forces. VASP gives the energies, forces and stresses, and our own optimiser moves the atoms and the cell, with the stress corrected for the finite cutoff."}, "structure": {"cell": {"a": 6.89, "b": 20.024, "c": 5.527, "beta": 113.06}, "sites": [["P", "4e", 0.2202, 0.0473, 0.2959], ["P", "4e", 0.2257, 0.1654, 0.7467], ["Se", "4e", 0.0612, 0.6937, 0.1222], ["Se", "4e", 0.0712, 0.6083, 0.4345], ["Se", "4e", 0.2266, 0.0518, 0.7093], ["Se", "4e", 0.492, 0.6933, 0.8504], ["Se", "4e", 0.4862, 0.6068, 0.1527]], "relaxed_in": "PBEsol", "starting_structure": "a measured one from the Crystallography Open Database", "before_relaxation": {"space_group": "P2_1/c", "cell": {"a": 6.944, "b": 20.42, "c": 5.836, "beta": 114.15}, "sites": [["P", "4e", 0.2165, 0.0462, 0.2966], ["P", "4e", 0.2263, 0.1668, 0.6957], ["Se", "4e", 0.0584, 0.6918, 0.1571], ["Se", "4e", 0.0705, 0.6048, 0.4359], ["Se", "4e", 0.2267, 0.0569, 0.6822], ["Se", "4e", 0.495, 0.6908, 0.8925], ["Se", "4e", 0.4959, 0.6034, 0.1653]]}}, "values": {"volume_Å3_per_atom": 25.05, "density_g_per_cm3": 4.33, "formation_energy_eV_per_atom": 0.012, "band_gap_eV": 0.93, "least_direct_gap_eV": 0.94, "magnetic_order": "none"}, "measured": ["Measured at 295 K: a = 6.944 Å, b = 20.420 Å, c = 5.836 Å and β = 114.15° (Blachnik et al., Acta Crystallographica C, 1994; COD 2009739). The relaxed volume is 7.1% smaller. In the measured cell, the relaxed fractional coordinates put the farthest atom 0.30 Å from its measured place."], "notes_on_the_results": {"notes": ["Relaxed P₂Se₅: space group P2_1/c, 28 atoms in the primitive cell, 25.05 Å³ per atom, 4.33 g/cm³", "Neighbours: P1 and P2 have 3 Se at 2.27 to 2.29 Å. Se1, Se2, Se4 and Se5 have 1 P at 2.27 to 2.29 Å and 1 Se at 2.41 to 2.42 Å (P–Se–Se 102 to 104°). Se3 has 2 P at 2.27 and 2.29 Å (98° apart).", "The strongest bonds, judged by their lengths, form separate P₂Se₅ groups, and the shortest contact between those is P–Se at 3.26 Å.", "Formation energy: 0.012 eV per atom, from black P (space group Cmce; measured enthalpies usually start from red P or else from white P, which lies higher) and trigonal Se (space group P3_121).", "Magnetism: no moments survive from a start with parallel spins.", "Band gap (PBEsol): 0.93 eV, indirect, from a point near k = (0.01, 0, 0.46) to a point near k = (0.05, 0, 0.42). At their nearest, the two edges' k-points lie 0.06 Å⁻¹ apart. The least direct gap is 0.94 eV, at a point near k = (0.02, 0, 0.44). Here k is in the reciprocal axes of the conventional cell."]}, "run_times": {"this_calculation": ["VASP, PBEsol single point (28 atoms, 9 k-points, spin-polarised, light settings): 49 s on 32 vCPUs (Intel Xeon).", "The learned potential PET-OMat, finite-difference Hessian to precondition DFT's relaxation, 4 runs (28 atoms): 10 to 14 s each on 4 vCPUs (AMD EPYC), summing to 50 s.", "VASP, PBEsol relaxation, 4 runs (28 atoms): from 3.3 min (10 k-points, 5 steps) to 7.0 min (9 k-points, 10 steps) on 32 vCPUs (AMD EPYC), summing to 18 min.", "VASP, PBEsol single point with band energies (28 atoms, 30 k-points, bands at 190 k-points): 12 min on 32 vCPUs (Intel Xeon).", "Together these used 17 vCPU-hours."]}}